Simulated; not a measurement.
{"formula": "AlGeI", "space_group": "Cmcm", "property": "refractive index and optical absorption", "method": {"name": "r²SCAN+rVV10 by independent particles, moved to HSE06's gap, without excitons, local fields, phonons or spin–orbit coupling", "program": "dft", "known_error": "In our tests on 54 crystals with direct gaps over 1.2 eV, it missed the refractive index measured below the gap by 3% on average, while Abbe numbers were about a quarter too high, and absorption near the edge was often only half the measured."}, "notes": ["Local fields would lower the index and the absorption most for light polarised perpendicular to its layers. In our tests on four layered semiconductors, that index less the one within the layers was 0.2 to 0.6 too high, so a large birefringence may be half the real one, and a small one many times too small or of the wrong sign. If p, d or f levels of I form a band edge, spin–orbit coupling mixes them, which can brighten a weak or forbidden transition, though not one that parity forbids, and can shrink the spread between polarisations.", "Coordinates of k are in the reciprocal axes of the conventional cell."], "caution": "Some of these results are doubtful; see the notes after them.", "structure": {"cell": {"a": 4.281, "b": 21.168, "c": 4}, "sites": [["Al", "4c", 0, 0.0912, 0.25], ["Ge", "4c", 0, 0.5347, 0.25], ["I", "4c", 0, 0.8222, 0.25]], "relaxed_in": "r²SCAN+rVV10", "starting_structure": "a calculated one from the Alexandria database"}, "values": {"refractive_index_at_long_wavelengths": 2.73, "electronic_permittivity": 7.44, "refractive_index_at_589_nm": 3.1, "refractive_index_at_589_nm_by_polarisation": {"along a": 3.32, "along b": 2.92, "along c": 3.06}, "birefringence_at_long_wavelengths": 0.105, "birefringence_at_589_nm": 0.396, "abbe_number": null, "onset_of_direct_absorption_at_1_per_μm_eV": 2.17, "onset_above_band_gap_eV": 1.18, "onset_of_direct_absorption_at_10_per_μm_eV": 2.75, "direct_absorption_at_589_nm_per_μm": 0.84, "efficiency_of_an_ideal_solar_cell_0.5_μm_thick_by_direct_absorption_percent": 10.6}, "ground_state": {"method": "r²SCAN+rVV10", "program": "dft", "energy_above_hull_meV_per_atom": 24, "magnetic_order": "none"}, "notes_on_the_results": {"notes": ["Every transition is moved up by 0.35 eV, which makes the least direct gap 0.99 eV, as in HSE06. That is also its band gap.", "The transition across r²SCAN+rVV10's least direct gap, at the zone-boundary point k = (0, 1, 0), is forbidden or nearly so: its Kane energy 2|p|²/m is under 0.01 eV. The first transition at that point whose mean Kane energy is 1 eV or more lies 1.70 eV higher.", "Direct absorption that is under 1 per μm, but can still matter in a thick piece, begins at the least direct gap of 0.99 eV.", "Some polarisation reaches 1 per μm at 1.63 eV, and at 2.81 eV all of them do, a spread of 1.18 eV. By axis, it is first reached at 1.63 eV along a, 2.67 eV along b and 2.81 eV along c.", "Up to 8 eV, the mean ε₂, smoothed by 0.1 eV, has a peak of 14 at 5.0 eV.", "Light of 589 nm lies above the direct gap, so the index there is the real part of a complex one, which we haven't tested and which can change fast with the wavelength. The mean index rises by 0.4422 from 656 to 486 nm, for an Abbe number of 4.8, which doesn't count, since the crystal absorbs at or near those wavelengths.", "Sunlight (AM1.5G) offers 48.8 mA/cm² above the band gap of 0.99 eV, of which a film 500 nm thick on a mirror, with no reflection at its front, absorbs 17.2. With only the radiative loss of a perfect absorber with that gap, a film's efficiency would be 10.6%.", "The onsets share the error of HSE06's gap. In our tests on 27 semiconductors to which it gave under 1 eV, HSE06 missed the measured gap by 0.2 eV on average.", "The remaining notes are on the crystal's structure and ground state.", "The crystal's relaxation began in space group P-1 with 6 atoms in the primitive cell, and ended within 0.03 Å of the higher symmetry of space group Cmcm.", "At its size, the gap in r²SCAN+rVV10 is typically 20 to 40% too narrow, by our tests, and can be under half the real one."]}, "run_times": {"this_property": ["HSE06 single point with band energies (6 atoms, 96 k-points, bands at 7 k-points): 21 s on 16 vCPUs (Intel Xeon).", "r²SCAN+rVV10 single point with independent-particle optics (6 atoms, 192 k-points, 67 bands, k·p interpolation between the k-points): 66 s on 4 vCPUs (Intel Xeon).", "r²SCAN+rVV10 single point with independent-particle optics (6 atoms, 192 k-points, 1 k-point for the optics, 11 empty bands): 34 s on 4 vCPUs (Intel Xeon).", "Together these used 12 vCPU-minutes."]}}